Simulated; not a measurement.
{"formula": "BaAg2SnSe2S2", "space_group": "C2", "property": "band gap", "method": {"name": "HSE06, without phonons or spin–orbit coupling, but for the values that name the coupling", "program": "dft", "known_error": "In our tests on 80 compounds of Cu or Ag, HSE06 missed the measured gap by 0.35 eV on average, and was usually too narrow."}, "notes": ["The change that spin–orbit coupling makes to the gap is from HSE06 made self-consistent with it.", "Coordinates of k are in the reciprocal axes of the conventional cell."], "structure": {"cell": {"a": 10.749, "b": 7.295, "c": 7, "beta": 130.13}, "sites": [["Ag", "4c", 0.183, 0, 0.1677], ["Ba", "2a", 0, 0.4966, 0], ["Sn", "2b", 0, 0.0166, 0.5], ["Se", "4c", 0.1719, 0.8072, 0.465], ["S", "4c", 0.1713, 0.2009, 0.8723]], "relaxed_in": "r²SCAN+rVV10", "starting_structure": "a calculated one from the Open Quantum Materials Database"}, "values": {"band_gap_eV": 1.07, "gap_type": "indirect", "valence_top_at": "zone-boundary point k = (1, 0, 0)", "conduction_bottom_at": "Γ", "least_direct_gap_eV": 1.48, "least_direct_gap_at": "zone-boundary point k = (1, 0, 0)", "band_gap_with_spin_orbit_eV": 1.07, "least_direct_gap_with_spin_orbit_eV": 1.48}, "ground_state": {"method": "r²SCAN+rVV10", "program": "dft", "energy_above_hull_meV_per_atom": 4, "band_gap_eV": 0.54, "band_gap_with_spin_orbit_eV": 0.53, "magnetic_order": "none"}, "run_times": {"this_property": ["HSE06 single point with band energies (8 atoms, 80 k-points, bands at 1 k-point): 39 s on 16 vCPUs (AMD EPYC).", "HSE06 single point (8 atoms, 16 k-points): 9 s on 16 vCPUs (AMD EPYC).", "HSE06+SOC single point (8 atoms, 16 k-points): 52 s on 16 vCPUs (AMD EPYC).", "Together these used 27 vCPU-minutes."]}}